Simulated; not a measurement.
{"formula": "C3H3O3N2Br", "space_group": "P2_1/m", "property": "refractive index and optical absorption", "method": {"name": "r²SCAN+rVV10 by independent particles, moved to HSE06's gap, without excitons, local fields, phonons or spin–orbit coupling", "program": "dft", "known_error": "In our tests on three crystals of molecules or rare-gas atoms the refractive index was 6 to 9% too high, partly because their relaxed cells are denser than the measured ones."}, "notes": ["Local fields, which are strong in a molecule or a molecular ion, would lower the index most along its bonds, and can halve the birefringence, though they hardly changed a carbonate's.", "The onsets rest on HSE06's gap, which is too narrow in such crystals, and leave out excitons, which lower a real edge and so take back much of that error, or reverse it. In our two tests, that gap lay 0.3 and 0.4 eV above the measured edge of absorption.", "Coordinates of k are in the reciprocal axes of the conventional cell.", "The remaining notes are on the crystal's structure and ground state.", "In a crystal of molecules, the gap in r²SCAN+rVV10 was typically 35 to 45% narrower than by G₀W₀ in our tests."], "structure": {"cell": {"a": 6.731, "b": 6.112, "c": 6.959, "beta": 106.7}, "sites": [["C", "2e", 0.0471, 0.25, 0.2123], ["C", "2e", 0.5998, 0.25, 0.7608], ["C", "2e", 0.7365, 0.25, 0.9587], ["H", "2e", 0.2109, 0.25, 0.2223], ["H", "4f", 0.0056, 0.1034, 0.2814], ["O", "2e", 0.2348, 0.25, 0.6601], ["O", "2e", 0.4271, 0.25, 0.9903], ["O", "2e", 0.9394, 0.25, 0.9994], ["N", "2e", 0.4079, 0.25, 0.7764], ["N", "2e", 0.6354, 0.25, 0.0938], ["Br", "2e", 0.6554, 0.25, 0.5166]], "relaxed_in": "r²SCAN+rVV10", "starting_structure": "a measured one from the Crystallography Open Database"}, "values": {"refractive_index_at_long_wavelengths": 1.79, "electronic_permittivity": 3.21, "refractive_index_at_589_nm": 1.84, "refractive_index_at_589_nm_by_polarisation": {"along b": 1.51, "at 19° from c": 1.94, "at 35° from a": 2.02}, "birefringence_at_long_wavelengths": 0.454, "birefringence_at_589_nm": 0.513, "abbe_number": 23, "onset_of_direct_absorption_at_1_per_μm_eV": 4.36, "onset_above_band_gap_eV": 0.23, "onset_of_direct_absorption_at_10_per_μm_eV": 4.54, "direct_absorption_at_589_nm_per_μm": 0, "efficiency_of_an_ideal_solar_cell_0.5_μm_thick_by_direct_absorption_percent": 0.0}, "ground_state": {"method": "r²SCAN+rVV10", "program": "dft", "energy_above_hull_meV_per_atom": 672, "magnetic_order": "none"}, "notes_on_the_results": {"notes": ["Every transition is moved up by 0.87 eV, which makes the least direct gap 4.13 eV, as in HSE06. That is also its band gap.", "The transition across r²SCAN+rVV10's least direct gap, at the zone-boundary point k = (0.5, 0, −0.5), is forbidden or nearly so: its Kane energy 2|p|²/m is under 0.01 eV. The first transition at that point whose mean Kane energy is 1 eV or more lies 0.56 eV higher.", "Some polarisation reaches 1 per μm at 4.27 eV, and at 4.90 eV all of them do, a spread of 0.63 eV. The first polarisation lies at 23° from a and the last along b, 90° apart.", "Up to 11 eV, the mean ε₂, smoothed by 0.1 eV, has 6 peaks, of which the lowest in energy and the most prominent are 5.4 at 4.7 eV, 3.2 at 5.2 eV, 4.3 at 7.1 eV and 3.4 at 9.0 eV.", "The remaining notes are on the crystal's structure and ground state.", "Its volume ends 5% smaller than in the measured structure from which it began. The calculation leaves out thermal and zero-point expansion.", "The crystal's relaxation began in space group P2_1 with 24 atoms in the primitive cell, and ended within 0.03 Å of the higher symmetry of space group P2_1/m."]}, "run_times": {"this_property": ["HSE06 single point with band energies (24 atoms, 3×3×3 k-mesh, bands at 7 k-points): 35 s on 16 vCPUs (Intel Xeon).", "r²SCAN+rVV10 single point with independent-particle optics (24 atoms, 72 k-points, 36-point k-mesh for the optics, 114 bands, k·p interpolation between the k-points): 17 s on 16 vCPUs (AMD EPYC).", "r²SCAN+rVV10 single point with independent-particle optics (24 atoms, 72 k-points, 1 k-point for the optics, 36 empty bands): 17 s on 16 vCPUs (AMD EPYC).", "Together these used 18 vCPU-minutes."]}}